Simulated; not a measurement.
{"formula": "V5CrRu6", "space_group": "Cmmm", "property": "magnetic ground state among collinear orders", "method": {"name": "r²SCAN", "program": "dft", "known_error": "On metals of V to Ni other than oxides and halides in our tests, it told rightly whether a magnet has a net moment or is an antiferromagnet in 82 of 96, made strong magnets' net moments 14% too large on average, and gave moments to 13 of 22 that have no magnetic order. Its competing phases and elements may have used any of our builds. Put on one zero, their energies agreed within 0.13 meV per atom in nine of ten, but about one magnetic run in fifty ended in another state."}, "notes": ["The moments are spins alone, and a site's is that within a sphere whose radius is about 0.4 of its atom's shortest bond.", "A label such as V1 counts that element's sites, in the structure's order.", "The polarisation is averaged over about 0.1 eV.", "Moments that are too large can reverse the polarisation's sign, as they do in iron.", "r²SCAN puts the magnetic metals Cr, Fe and Co too low in energy beside many of their compounds, so one that has been made can seem unstable, most of all where that element is among its competing phases.", "In our tests r²SCAN made most magnetic metals' net moments too large, a few by over half. A weak moment can be several times too large, and even a large one may not be real."], "caution": "Some of these results are doubtful; see the notes after them.", "values": {"magnetic_order": "ferromagnetic", "kind_of_order_is_decided_in_this_method": true, "net_moment_μB_per_formula_unit": 5.93, "magnetisation_T": 0.43, "site_moments_μB": {"V1": 0.83, "V2": 0.66, "V3": 0.67, "Cr": 2.89, "Ru1": -0.14, "Ru2": -0.16}, "spin_polarisation_at_fermi_level_percent": 64, "list_of_orders": [{"order": "parallel spins", "energy_meV_per_magnetic_atom": 0}, {"order": "spins opposed in none of the Cr–Cr pairs at 4.25 Å, none at 5.98 Å and half at 6.69 Å", "energy_meV_per_magnetic_atom": 15.6}, {"order": "spins opposed in none of the Cr–Cr pairs at 4.25 Å, none at 5.98 Å and all at 6.69 Å", "energy_meV_per_magnetic_atom": 23}, {"order": "spins opposed in all of the Cr–Cr pairs at 4.25 Å, all at 5.98 Å and half at 6.69 Å", "energy_meV_per_magnetic_atom": 26}]}, "structure": {"cell": {"a": 4.249, "b": 12.683, "c": 5.984}, "sites": [["V", "2a", 0, 0, 0], ["V", "4i", 0, 0.334, 0], ["V", "4j", 0, 0.3387, 0.5], ["Cr", "2d", 0, 0, 0.5], ["Ru", "4l", 0, 0.5, 0.2447], ["Ru", "8n", 0, 0.1704, 0.2495]], "relaxed_in": "r²SCAN", "starting_structure": "a calculated one from the Alexandria database"}, "ground_state": {"method": "r²SCAN", "program": "dft", "energy_above_hull_meV_per_atom": 27}, "notes_on_the_results": {"notes": ["By their coarse meshes of k-points, the list's energies can be several meV off.", "This is the lowest state found from nine collinear starts. The list's distances and energies, per V or Cr atom, are from rougher runs with fewer k-points, on the structure relaxed from parallel spins. With the two compared states relaxed and with the full k-points, the best other state of short period (spins opposed in none of the pairs at 4.25 Å, none at 5.98 Å and all at 6.69 Å) lies 22 meV per V or Cr atom higher. An order that turns over less often, as with two layers up and two down, or unevenly, as with one spin in four, lies closer to parallel spins, at +13.6 meV per V or Cr atom with the full k-points, but isn't counted as the best other state. The list leaves out further states, from +27 up."]}}